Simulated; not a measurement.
{"formula": "Ag2ZnSnCl6", "space_group": "R3", "property": "refractive index and optical absorption", "method": {"name": "r²SCAN by independent particles, moved to HSE06's gap, without excitons, local fields, phonons or spin–orbit coupling", "program": "dft", "known_error": "In our tests on 54 crystals with direct gaps over 1.2 eV, it missed the refractive index measured below the gap by 3% on average, while Abbe numbers were about a quarter too high, and absorption near the edge was often only half the measured."}, "notes": ["The onsets share the error of HSE06's gap. In our tests on 80 compounds of Cu or Ag, HSE06 missed the measured gap by 0.35 eV on average, and was usually too narrow.", "Coordinates of k are in the reciprocal axes of the conventional cell.", "The remaining notes are on the crystal's structure and ground state.", "r²SCAN puts Cu's and Ag's filled d levels too high, so such a compound's gap is typically 1 to 2 eV too narrow, and can close."], "structure": {"cell": {"a": 6.77, "c": 18.294}, "sites": [["Ag", "3a", 0, 0, 0], ["Ag", "3a", 0, 0, 0.4845], ["Zn", "3a", 0, 0, 0.6924], ["Sn", "3a", 0, 0, 0.1976], ["Cl", "9b", 0.0196, 0.37, 0.4281], ["Cl", "9b", 0.0432, 0.6693, 0.2718]], "relaxed_in": "r²SCAN", "starting_structure": "a calculated one from the Alexandria database"}, "values": {"refractive_index_at_long_wavelengths": 2.04, "electronic_permittivity": 4.17, "refractive_index_at_589_nm": 2.12, "refractive_index_at_589_nm_by_polarisation": {"across c": 2.12, "along c": 2.1}, "birefringence_at_long_wavelengths": 0.023, "birefringence_at_589_nm": 0.026, "abbe_number": 19, "onset_of_direct_absorption_at_1_per_μm_eV": 4.02, "onset_above_band_gap_eV": 0.3, "onset_of_direct_absorption_at_10_per_μm_eV": 4.12, "direct_absorption_at_589_nm_per_μm": 0, "efficiency_of_an_ideal_solar_cell_0.5_μm_thick_by_direct_absorption_percent": 0.0}, "ground_state": {"method": "r²SCAN", "program": "dft", "energy_above_hull_meV_per_atom": 53, "magnetic_order": "none"}, "notes_on_the_results": {"notes": ["Every transition is moved up by 0.74 eV, which makes the least direct gap 4.02 eV, as in HSE06. The band gap in HSE06 is 3.72 eV, and without phonons nothing is absorbed between the two.", "The transition across r²SCAN's least direct gap, at the zone-boundary point k = (0.5, 0, 0.5), is weak: its Kane energy 2|p|²/m is 0.80 eV, as a mean over polarisations (1.0 across c and 0.37 along c). The first transition at that point whose mean Kane energy is 1 eV or more lies 1.50 eV higher. But absorption is strong just above that gap, so the transition across the least direct gap doesn't describe the edge.", "Up to 11 eV, the mean ε₂, smoothed by 0.1 eV, has peaks of 4.0 at 4.9 eV, 4.1 at 6.5 eV, 4.9 at 8.6 eV and 3.9 at 10.0 eV."]}, "run_times": {"this_property": ["HSE06 single point with band energies (10 atoms, 25 k-points, bands at 4 k-points): 22 s on 16 vCPUs (Intel Xeon).", "r²SCAN single point with independent-particle optics (10 atoms, 4×4×4 k-mesh, 98 bands, k·p interpolation between the k-points): 34 s on 4 vCPUs (Intel Xeon).", "r²SCAN single point with independent-particle optics (10 atoms, 4×4×4 k-mesh, 1 k-point for the optics, 21 empty bands): 18 s on 4 vCPUs (Intel Xeon).", "Together these used 9.3 vCPU-minutes."]}}